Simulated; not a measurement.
{"formula": "Ti6IrGa", "space_group": "Pm-3", "property": "a calculation that gave no result", "of": {"calculation": "magnetocrystalline anisotropy", "settings": {"functional": "r2SCAN", "self-consistent": false}}, "method": {"name": "magnetocrystalline anisotropy, for the crystal as relaxed in r²SCAN", "program": "dft"}, "notes": ["The remaining notes are on the crystal's structure and ground state.", "r²SCAN can give a metal moments that are too large, or that the real one lacks, and can choose the wrong order."], "caution": "The crystal's structure or ground state is in some doubt; see the notes after the results.", "structure": {"cell": {"a": 5.035}, "sites": [["Ti", "6f", 0.2493, 0, 0.5], ["Ir", "1a", 0, 0, 0], ["Ga", "1b", 0.5, 0.5, 0.5]], "relaxed_in": "r²SCAN", "starting_structure": "a calculated one from the Open Quantum Materials Database"}, "ground_state": {"method": "r²SCAN", "program": "dft", "energy_above_hull_meV_per_atom": 9, "magnetic_order": "ferromagnetic", "kind_of_order_is_decided_in_this_method": false}, "notes_on_the_results": {"notes": ["No orbital moments are given, since the spins' response to spin–orbit coupling could not be solved. By its cubic symmetry the crystal has no anisotropy of second order.", "The remaining notes are on the crystal's structure and ground state.", "The magnetic order is undecided, since the lowest states are too close to rank with confidence."]}, "run_times": {"this_calculation": ["r²SCAN single point with force-theorem magnetic anisotropy, stopped by an error (8 atoms, 432 k-points, spin-polarised): 20 s on 16 vCPUs (AMD EPYC)."]}}